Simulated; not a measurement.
{"formula": "NH4V3O8", "space_group": "P2_1/m", "property": "relaxed structure and formation energy", "method": {"name": "r²SCAN+rVV10", "program": "dft", "known_error": "On layered crystals in our tests, it missed measured formation enthalpies by 0.08 eV per atom and volumes by 1.9% on average. Its competing phases and elements may have used one too. Put on one zero, their energies agreed within 0.13 meV per atom in nine of ten, but about one magnetic run in fifty ended in another state."}, "notes": ["The hull is built from a list of measured and predicted phases of these elements, in the same method. Most of those were relaxed by a learned potential and then loosely by DFT, which in a few left the potential's cell as it was.", "In our tests the cohesive energies of 22 transition metals missed by 0.4 eV per atom on average, and a compound carries its elements' errors in proportion.", "The formation energy leaves out zero-point energy, which matters with so much hydrogen, and in our tests those of compounds rich in N–H bonds lay 0.06 to 0.19 eV per atom below their measured enthalpies.", "A label such as H1 counts that element's sites, in the structure's order.", "Our list of phases has no other structure of this formula, so none was compared.", "In our tests on thirteen oxides of pentavalent V, the gap in r²SCAN was from 13% narrower than the measured one to 30% wider, and more often wider."], "values": {"formation_energy_eV_per_atom": -1.887, "energy_above_hull_meV_per_atom": 24, "cohesive_energy_eV_per_atom": 5.12, "band_gap_eV": 2.29, "gap_is_direct": false, "least_direct_gap_eV": 2.44, "density_g_per_cm3": 3.08, "volume_Å3_per_atom": 10.06, "magnetic_order": "none", "dimensions_of_bonding": 2, "is_polar": false, "nearest_neighbours_Å": {"N–H": 1.02, "V–O": 1.59, "H–O": 1.76}, "neighbours": {"N": "4 H (1 at 1.02 and 3 at 1.03 Å)", "H1 and H3": "1 N at 1.03 Å, facing 1 O at 1.76 to 1.99 Å (N–H···O 148 to 162°)", "H2": "1 N at 1.02 Å, facing 2 O at 2.31 Å (N–H···O 133°)", "V1": "6 O (1 at 1.59, 4 at 1.86 to 1.91 and 1 at 2.32 Å) [VO₆ octahedron, uneven bonds, angles 72 to 103°]", "V2": "5 O at 1.60 to 1.98 Å [distorted VO₅ square pyramid]", "O1": "1 H at 1.76 Å (bonded to another atom) and 3 V (2 at 1.86 and 1 at 2.32 Å, the nearest two 125° apart)", "O2 and O5": "1 V at 1.59 to 1.60 Å", "O3": "2 V at 1.74 and 1.91 Å (113° apart)", "O4": "3 V (1 at 1.86, 1 at 1.93 and 1 at 1.98 Å)"}, "shortest_distances_of_other_pairs_Å": {"V–V": 3.05}, "lowest_mixture_of_other_formulas": [{"formula": "VO2", "space_group": "P4_2/mnm", "share_of_atoms": 0.562, "formation_energy_eV_per_atom": -2.681, "structure_is_from": "the Materials Project"}, {"formula": "H2O", "space_group": "R-3", "share_of_atoms": 0.375, "formation_energy_eV_per_atom": -1.067, "structure_is_from": "the Materials Project"}, {"formula": "N2", "space_group": "P4_2/mnm", "share_of_atoms": 0.062, "formation_energy_eV_per_atom": -0.047, "structure_is_from": "the Materials Project"}], "energy_above_that_mixture_meV_per_atom": 24}, "measured": ["The calculation began from the structure of COD 2009238 (doi:10.1107/S0108270199007702).", "Measured: density 3.03 g/cm³ (powder)."], "structure": {"cell": {"a": 4.939, "b": 8.388, "c": 7.86, "beta": 98.58}, "sites": [["N", "2e", 0.0881, 0.25, 0.4219], ["H", "2e", 0.167, 0.25, 0.5514], ["H", "2e", 0.2516, 0.25, 0.3561], ["H", "4f", 0.0332, 0.6522, 0.6105], ["V", "2e", 0.0671, 0.25, 0.9258], ["V", "4f", 0.4498, 0.5536, 0.1838], ["O", "2e", 0.3985, 0.25, 0.7455], ["O", "2e", 0.8722, 0.25, 0.0695], ["O", "4f", 0.1256, 0.5993, 0.2302], ["O", "4f", 0.3156, 0.0882, 0.9963], ["O", "4f", 0.4105, 0.5649, 0.6702]], "relaxed_in": "r²SCAN+rVV10", "before_relaxation": {"source": "a measured one from the Crystallography Open Database", "space_group": "P2_1/m", "cell": {"a": 4.993, "b": 8.418, "c": 7.858, "beta": 96.41}, "sites": [["N", "2e", 0.0559, 0.25, 0.4367], ["H", "2e", 0.169, 0.25, 0.5453], ["H", "2e", 0.1753, 0.25, 0.3608], ["H", "4f", 0.0472, 0.666, 0.5924], ["V", "2e", 0.0838, 0.25, 0.9259], ["V", "4f", 0.437, 0.5545, 0.185], ["O", "2e", 0.4091, 0.25, 0.7434], ["O", "2e", 0.8808, 0.25, 0.0692], ["O", "4f", 0.1143, 0.5987, 0.2329], ["O", "4f", 0.3141, 0.0866, 0.9948], ["O", "4f", 0.4376, 0.5669, 0.6705]]}}, "notes_on_the_results": {"notes": ["DFT reaches this structure both by itself and after a learned potential has taken the relaxation's first steps. No distortion of lower symmetry was looked for, except any that an order of spins or orbitals brings, so the crystal may be unstable against one.", "Through its 6 O, V1 shares edges with 2 V, and corners with 4 V (V–O–V 113 to 144°). Through its 5 O, V2 shares edges with 2 V, and corners with 3 V (V–O–V 113 to 144°). That count leaves out N.", "The strongest bonds, judged by their lengths, form layers and separate NH₄ groups, and the shortest contact between those is H–O at 1.76 Å. Between atoms other than H it is N–O at 2.77 Å.", "The formation energy is relative to N₂ molecules, H₂ molecules, bcc V and O₂ molecules.", "The relaxed crystal is itself among the listed phases, one from the Materials Project, and the Materials Project or the COD lists a sample in its space group.", "No moments survive from a start with parallel spins.", "The band gap is indirect, from Γ to the zone-boundary point k = (0.5, 0, −0.5). The least direct gap lies at a point near k = (0.39, 0, −0.2). Here k is in the reciprocal axes of the conventional cell."]}, "run_times": {"relaxation_and_ground_state": ["The learned potential PET-OMat, first guess at the structure, which DFT may not use (32 atoms): 15 s on 4 vCPUs (Intel Xeon).", "r²SCAN+rVV10 single point, 2 runs (32 atoms, spin-polarised): 14 s (24 k-points) and 23 s (36 k-points) on 16 vCPUs (AMD EPYC).", "r²SCAN+rVV10 relaxation, 5 runs (32 atoms): from 8 s (36 k-points, 2 steps) to 30 s (24 k-points, 16 steps) on 16 vCPUs (AMD EPYC), summing to 92 s.", "r²SCAN+rVV10 single point with band energies, 3 runs (32 atoms, 36 k-points): from 10 s (bands at 10 k-points) to 20 s (bands at 92 k-points) on 16 vCPUs (AMD EPYC), summing to 41 s.", "Together these used 46 vCPU-minutes."]}}